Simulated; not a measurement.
{"formula": "Na2Cu(CO3)2", "space_group": "P2_1/c", "property": "effective masses", "method": {"name": "r²SCAN without spin–orbit coupling or phonons, as the bare bands' conductivity masses, averaged over each edge's carriers at 300 K", "program": "The DFT code and BoltzTraP2 26.3.1", "known_error": "We have no test on magnets or on bands as narrow as its electrons' and holes', whose masses depend strongly on the functional, and whose real carriers often hop as small polarons."}, "notes": ["A carrier's mass is the harmonic mean over directions.", "The distance to the next band is the least at one k-point, among the states within 0.1 eV of the edge.", "A density-of-states mass is that of one band with both spins which would hold as many carriers.", "The moments are held in their order, which a real crystal may have lost at 300 K. Another order, even of nearly the same energy, can halve or double a heavy mass.", "Values are capped at 50 mₑ. A heavier mass is only rough, and the interpolation's noise can make it far too light.", "Coordinates of k are in the reciprocal axes of the conventional cell.", "The remaining notes are on the crystal's structure and ground state.", "r²SCAN can choose the wrong magnetic order, or give one to a crystal that really has none."], "caution": "Some of these results are doubtful; see the notes after them.", "structure": {"cell": {"a": 5.638, "b": 8.072, "c": 6.148, "beta": 115.17}, "sites": [["Na", "4e", 0.3632, 0.0923, 0.684], ["Cu", "2a", 0, 0, 0], ["C", "4e", 0.1934, 0.7319, 0.8698], ["O", "4e", 0.0214, 0.2227, 0.1196], ["O", "4e", 0.2144, 0.5751, 0.8264], ["O", "4e", 0.3776, 0.6681, 0.4036]], "relaxed_in": "r²SCAN", "starting_structure": "a measured one from the Crystallography Open Database"}, "values": {"electron_mass_mₑ": 15, "electron_masses_by_direction_mₑ": {"at 3° from c": 8.8, "along b": 13, "at 3° from the normal to the bc plane": "over 50"}, "electron_density_of_states_mass_mₑ": 12, "effective_density_of_conduction_states_at_300_K_per_cm3": 9.9e+20, "conduction_bottom_at": "zone-boundary point k = (0.5, 0, 0)", "distance_to_the_next_conduction_band_of_its_spin_eV": 0.0, "distance_to_the_conduction_bottom_of_the_other_spin_eV": 3.02, "hole_mass_mₑ": 3.4, "hole_masses_by_direction_mₑ": {"along b": 2.4, "at 7° from [101]": 3.4, "at 12° from [10−1]": 6.2}, "hole_density_of_states_mass_mₑ": 2.1, "effective_density_of_valence_states_at_300_K_per_cm3": 7.4e+19, "valence_top_at": "zone-boundary point k = (0.5, 0, 0)", "distance_to_the_next_valence_band_of_its_spin_eV": 0.23, "distance_to_the_valence_top_of_the_other_spin_eV": 0.49}, "ground_state": {"method": "r²SCAN", "program": "dft", "energy_above_hull_meV_per_atom": 0, "magnetic_order": "ferromagnetic", "kind_of_order_is_decided_in_this_method": false}, "notes_on_the_results": {"notes": ["Electrons, whose edge lies at the zone-boundary point k = (0.5, 0, 0): 8.75 mₑ at 3° from c, 12.9 along b and 89 at 3° from the normal to the bc plane, with a harmonic mean of 14.8. Their density-of-states mass, that of one band with both spins which would hold as many carriers as all their valleys do, is 11.6 mₑ. At the edge's own wavevector, the next band of its spin lies 0.22 eV higher. Among the states within 0.1 eV of the edge, that vertical distance falls to zero. The other spin's edge lies about 3.02 eV higher.", "The gap of these bands, 1.53 eV, is well under HSE06's, 3.74, but HSE06 can overstate the gaps of such compounds, so either may be the nearer.", "The remaining notes are on the crystal's structure and ground state.", "The magnetic order is undecided, since the lowest states are too close to rank with confidence.", "The gap depends on the order: in r²SCAN and on the same k-points, another state, with opposed spins and no net moment, has a gap that is 0.09 eV wider.", "Without a U, the gap in r²SCAN of a compound with moments on an open d shell can be several times too narrow."]}, "run_times": {"this_property": ["r²SCAN single point with band energies, 6 runs (22 atoms, 180 k-points, spin-polarised): from 19 s (bands at 1 k-point) to 61 s (bands at 320 k-points) on 16 vCPUs (AMD EPYC), summing to 3.7 min.", "BoltzTraP2, band interpolation and Boltzmann transport (22 atoms, 5 bands, 504 irreducible k-points): 4 s on 4 vCPUs (AMD EPYC).", "Together these used 60 vCPU-minutes."]}}